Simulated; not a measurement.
{"property": "capture of carriers at a defect's level", "host": "4H-SiC", "formula": "SiC", "space_group": "P6_3mc", "defect": "O on a site of C next to an interstitial H", "symbol": "O_C–H_i", "level": "(+3/+2)", "lies_on": "the hexagonal site of C", "series": ["Capture at the levels of O_C–H_i in 4H-SiC", "Capture at the (+3/+2) level of O_C in 4H-SiC, alone and with a neighbouring defect", "Capture at the (+3/+2) level of H_i in 4H-SiC, alone and with a neighbouring defect"], "method": "Every value is calculated by DFT, and not measured, in our plane-wave PAW DFT code. Each is under its method's name: the screened hybrid HSE06; DD-r²SCAN, which is r²SCAN with a share of 1/ε∞ = 0.151 of unscreened exact exchange; the middle-range hybrid HISS; or plain r²SCAN, whose gap is too narrow. The cell has 160 sites, on r²SCAN's lattice, with a shifted 2×2×2 k-mesh and smooth cutoffs centred on 510 eV (HSE06 and HISS) and 540 eV (DD-r²SCAN and r²SCAN). Each charge's start came from a search of many sites, shapes and spins in r²SCAN and HSE06, on an earlier build. HSE06 relaxed those starts. To find two states that a downhill path joins, one charge's structure is then given the other charge and relaxed. Each method relaxed both states at those spins, and followed each along the line through the minima, with closed shells kept unpolarised. Lower electronic states were searched for at both minima's structures, and not at the other points. The points take a looser SCF tolerance than the default, which moved a test's energy by under 0.2 meV. Where the carrier leaves its orbital on the defect, the difference of the two curves is extended as a straight line. Levels have Kumagai and Oba's correction (Phys. Rev. B 89, 195205), and count from that method's own band edges. The ions beyond the cell are added, as a second vibration that a point charge displaces, to the relaxation energies, Huang–Rhys factors, light, barriers and cross-sections. Cross-sections follow Alkauskas, Yan and Van de Walle (Phys. Rev. B 90, 075202), on each method's anharmonic curves. All take HSE06's electron–phonon coupling with the bands within 26 meV of the edge, uncorrected for the cell's charge, and a point charge's Sommerfeld factor at HSE06's harmonic mean mass. That analysis is by our own code. There is no spin–orbit coupling, dispersion term, vibrational entropy or narrowing of the gap by vibrations.", "lab_check": {"result": "This kind missed most of the marks that were set before it was compared with measurements. Only its levels passed. The figures are HSE06's, mostly for Si, Ge and GaN, and no gate oxide or silicon nitride was checked.", "levels": "Passed in HSE06 and DD-r²SCAN, and missed in the other two. 55 of 57 were found, and missed by 0.13 eV on average (10% of the gap), and by up to 0.67. DD-r²SCAN's missed by 0.13, HISS's by 0.18 and r²SCAN's by 0.28. Differences within a host missed by 0.14 eV, which is 90% of their mean size, though those over 0.2 eV had the right sign in 93% of pairs. The only three in oxides (Ga₂O₃ and ZnO) were all about 0.4 eV too shallow (34 to 71% of their depth). HSE06's gaps of GaN and AlN are 8% too narrow, and the other hybrids' 5 to 16% too wide. Oxides' gaps may be further off.", "relaxation_energies": "Missed. 20 were too large by 0.17 eV on average (53% of the measured mean), as an offset and not a factor, and the other hybrids' were larger still. In GaN about 0.07 eV of that comes from how the measured ones are defined. Changes within a host were good to 28%, and those over 0.1 eV had the right sign in 96% of pairs. Ten phonon energies were 37% too low, largely as they leave out the ions beyond the cell.", "light": "Missed. All 16 energies were too low, by 0.45 eV on average (17%; DD-r²SCAN's missed by 12% and HISS's by 11%) and by up to 1.3 in ZnO, though changes over 0.2 eV within a host all had the right sign. Ten widths in GaN were within 11% on average, but their order was unreliable.", "cross_sections": "Missed badly. 30 of 44 got a value. The 16 that release under three times their relaxation energy were off by a median factor of 10, and by up to 10⁵. The other 14 were off by a median factor of about 6,000, and by up to 10¹⁰ or more, nearly all too low, as were all 7 at attractive centres.", "barriers": "Missed. The cross-sections' own had a value for only 11, which missed by 0.02 eV on average, or as much as their size. Of the 16 classical barriers on the curves, 8 were under 0.1 eV, and the rest were 0.12 to 2.3 eV. So a high barrier or a small cross-section here doesn't show that the real capture is slow."}, "known_error": "A random sample, of 69 levels of 25 defects, was repeated in HSE06 in a cell about twice as large, at one k-point. In gaps over 2 eV the levels moved by 0.3% of the gap on average, the relaxation energies by 1.5% of their mean and the barriers by 5% of theirs. In narrower gaps those were 1.3%, 7% and 27%, the last mostly in a few cases. Cross-sections typically moved under twofold, but at worst by over 10⁵ (in Ge). By the later, fuller set of those repeats, about one in nine distances between the minima, and one in seven Huang–Rhys factors, moved by 10% or more. Searching 26 crossings in all coordinates changed their barriers by about 20% of their mean, and lowered 5 by over 0.1 eV. In a small cell, VASP's HSE06 repeated 172 sums of the two relaxation energies to 0.3% of their mean in the wider gaps, and to 0.5% in the narrower. In one more it ended in another electronic state, and was 55% higher. A barrier that rests on an extended curve is rough. Searching 61 defects again, with three times the random moves, found a lower state at 7 of their 183 stable charges (4%).", "definitions": "Q is the mass-weighted distance along the straight line from the higher charge's minimum (x = 0) to the lower's (x = 1). A charge's relaxation energy is its energy at the other's structure above its own minimum. Its phonon energy is from the cell's curvature along Q about that minimum, and its Huang–Rhys factor counts the phonons in its relaxation. A barrier on the curves is the least classical energy at which the two states meet, with the carrier at its band's edge. Tunnelling or a crossing off the line can make a real activation energy far lower, and a repulsive centre's field adds to it. Marcus's is (released − λ)²/4λ, for the mean relaxation energy λ, where the two are within twofold. A capture is inverted if it releases more than the final charge's relaxation energy. Light's energies are vertical ones, between the level and that band's edge. They're given where they lie in the gap and both charges keep the carrier on the defect, and don't show that it glows. A width is at half height, for a Gaussian. It takes one vibration along the line for all those in the cell, and so is narrower than they would give wherever soft and stiff ones both take part. A cross-section is for direct capture by many phonons alone, into one final structure, and is the coefficient over √(3kT/m), with the density-of-states mass. It leaves out capture through excited or hydrogen-like states, other vibrations, Auger capture and light, so a real one can be far larger. The carrier is taken to be in its band, though many oxides trap holes by themselves. A host's atom between the sites, with an empty site beside it, has sometimes just swung aside by about 1 Å, with its bonds whole. A small v is a vacancy.", "notes_with_values_in_HSE06_unless_they_name_another_method": ["Some of these results are doubtful; see the notes after them."], "band_gap_eV": {"HSE06": 3.14, "DD-r²SCAN": 3.5, "HISS": 3.68, "r²SCAN": 2.61}, "level_above_valence_band_eV": {"HSE06": 1.46, "DD-r²SCAN": 1.5, "HISS": 1.74, "r²SCAN": 0.99}, "distance_between_the_minima_u½Å": {"HSE06": 4.07, "DD-r²SCAN": 4.14, "HISS": 4.21, "r²SCAN": 4.05}, "longest_move_of_an_atom_Å": {"HSE06": 0.84, "DD-r²SCAN": 0.85, "HISS": 0.87, "r²SCAN": 0.84}, "part_of_each_relaxation_energy_from_ions_beyond_the_cell_eV": 0.09, "states": [{"charge": 3, "net_spin_μB": 0, "structure_in_HSE06": "One H lies between the sites, with 1 C at 1.11 Å. One O lies on a 4-fold site of C, with 4 Si at 1.91 to 2.05 Å and 1 H at 2.48 Å. Those two atoms are 2.48 Å apart.", "relaxation_energy_eV": {"HSE06": 0.93, "DD-r²SCAN": 0.96, "HISS": 1.01, "r²SCAN": 0.91}, "phonon_energy_meV": {"HSE06": 52, "DD-r²SCAN": 53, "HISS": 55, "r²SCAN": 52}, "Huang_Rhys_factor": {"HSE06": 17.0, "DD-r²SCAN": 17.0, "HISS": 17.0, "r²SCAN": 17.0}}, {"charge": 2, "net_spin_μB": 1, "structure_in_HSE06": "One H lies between the sites, with 1 C at 1.13 Å. One O lies 0.30 Å from a 4-fold site of C, with 3 Si at 1.86 to 1.87 Å and 1 H at 2.18 Å. Those two atoms are 2.18 Å apart. Of the host's other atoms, these have drawn together: Si–Si from 3.08 to 2.57 Å and Si–Si from 3.08 to 2.57 Å.", "relaxation_energy_eV": {"HSE06": 0.66, "DD-r²SCAN": 0.84, "HISS": 0.9, "r²SCAN": 0.7}, "phonon_energy_meV": {"HSE06": 48, "DD-r²SCAN": 50, "HISS": 52, "r²SCAN": 48}, "Huang_Rhys_factor": {"HSE06": 13.0, "DD-r²SCAN": 16.0, "HISS": 17.0, "r²SCAN": 13.0}}], "electron_capture": {"reaction": "O_C–H_i(+3) + e⁻ → O_C–H_i(+2)", "centre": "attractive", "energy_released_eV": {"HSE06": 1.68, "DD-r²SCAN": 2.01, "HISS": 1.94, "r²SCAN": 1.62}, "barrier_on_the_curves_eV": {"HSE06": "not found, as the level stops moving", "DD-r²SCAN": "not found, as the level stops moving", "HISS": "not found, as the level stops moving", "r²SCAN": "not found, as the level stops moving"}, "Marcus's_barrier_eV": {"HSE06": 0.25, "DD-r²SCAN": 0.34, "HISS": 0.25, "r²SCAN": 0.2}, "emitted_light_eV": {"HSE06": 1.02, "DD-r²SCAN": 1.16, "HISS": 1.04, "r²SCAN": 0.92}, "absorbed_light_that_frees_the_carrier_eV": {"HSE06": 2.61, "DD-r²SCAN": 2.97, "HISS": 2.95, "r²SCAN": 2.53}, "no_cross_section": "The curves give none."}, "hole_capture": {"reaction": "O_C–H_i(+2) + h⁺ → O_C–H_i(+3)", "centre": "repulsive", "energy_released_eV": {"HSE06": 1.46, "DD-r²SCAN": 1.5, "HISS": 1.74, "r²SCAN": 0.99}, "barrier_on_the_curves_eV": {"r²SCAN": 0.01}, "Marcus's_barrier_eV": {"HSE06": 0.14, "DD-r²SCAN": 0.1, "HISS": 0.16, "r²SCAN": 0.01}, "emitted_light_eV": {"HSE06": 0.53, "DD-r²SCAN": 0.53, "HISS": 0.73, "r²SCAN": 0.08}, "its_width_at_0_K_eV": {"HSE06": 0.34, "DD-r²SCAN": 0.34, "HISS": 0.35}, "absorbed_light_that_frees_the_carrier_eV": {"HSE06": 2.12, "DD-r²SCAN": 2.34, "HISS": 2.64, "r²SCAN": 1.69}, "doubts_on_the_cross_section": "The coupling along the line is very weak, as it is where symmetry forbids it, so other vibrations, or a band just past the edge, may carry the capture. In HSE06 and DD-r²SCAN the curves cross close to the minimum at which the coupling was taken, where a coupling that is linear in the move vanishes, so the cross-section may be off tenfold or more, mostly by being too small. A point charge overstates the repulsion of so heavy or weakly screened a carrier.", "direct_multiphonon_cross_section_at_300_K_cm²": {"HSE06": "under 1e-24", "DD-r²SCAN": "under 1e-24", "HISS": "under 1e-24"}, "in_HSE06": {"coupling_eV_per_u½Å": 0.0018, "coupling_taken_at": "O_C–H_i(+2)", "Sommerfeld_factor_at_300_K": 2.2e-05}}, "agreement_between_methods": {"the_level_lies": {"in the gap's lower half": "HSE06, DD-r²SCAN, HISS and r²SCAN"}, "the_electron's_capture_is": {"inverted": "HSE06, DD-r²SCAN, HISS and r²SCAN"}, "the_hole's_capture_is": {"inverted": "HSE06, DD-r²SCAN, HISS and r²SCAN"}, "range_of_λ_among_the_hybrids_as_percent_of_its_mean": 18}, "atoms_in_HSE06": {"orbital_that_takes_the_carrier": "By Löwdin's projections at x = 0.5 and one k-point, which can make like atoms differ, it has 40% on Si3 (mostly p), and 11% on the half of the atoms that is furthest from the defect.", "bonds_and_near_distances_that_change_most_Å_from_+3_to_+2": ["Si3–O1 1.915 → 2.895", "Si7–Si3 3.122 → 2.612", "Si3–H1 2.258 → 1.761", "Si8–Si3 3.006 → 2.566", "Si9–Si3 3.005 → 2.572", "Si6–O1 2.052 → 1.869"], "columns": "atom | place at x = 0, in Å from the defect's middle | move to x = 1, in Å | moments at x = 0 and 1, in μB | Bader charges likewise", "nearest_atoms": ["H1 | 0.01 -0.28 1.21 | -0.02 -0.38 -0.75 | 0.00 0.01 | 0.12 -0.03", "O1 | -0.01 0.28 -1.21 | 0.00 0.33 -0.10 | 0.00 0.01 | -1.68 -1.70", "C1 | -0.02 -1.39 1.23 | 0.01 0.02 0.12 | 0.00 0.06 | -2.34 -2.29", "Si1 | 1.67 -0.57 1.98 | -0.07 0.03 0.00 | 0.00 0.01 | 2.84 2.87", "Si2 | -1.69 -0.57 1.97 | 0.07 0.03 0.00 | 0.00 0.01 | 2.85 2.87", "Si3 | -0.01 -1.55 -0.65 | 0.00 -0.61 0.19 | 0.00 0.29 | 2.91 2.32", "Si4 | 1.64 1.26 -0.56 | -0.07 0.02 -0.04 | 0.00 0.01 | 2.87 2.92", "Si5 | -1.67 1.26 -0.56 | 0.08 0.01 -0.04 | 0.00 0.01 | 2.87 2.92", "Si6 | -0.01 0.32 -3.26 | 0.00 0.04 0.09 | 0.00 0.00 | 2.86 2.91", "C2 | 1.52 1.19 1.29 | -0.01 0.02 -0.02 | 0.00 0.00 | -2.84 -2.85", "C3 | -1.54 1.19 1.29 | 0.02 0.01 -0.02 | 0.00 0.00 | -2.84 -2.85", "Si7 | -0.01 -3.26 1.96 | 0.00 -0.04 -0.07 | 0.00 0.08 | 2.84 2.81", "Si8 | 1.53 -4.13 -0.60 | 0.03 -0.05 0.01 | 0.00 0.05 | 2.86 2.85", "Si9 | -1.55 -4.13 -0.60 | -0.04 -0.06 0.01 | 0.00 0.05 | 2.86 2.85"]}, "curves_in_HSE06": {"columns": "x | Q in u½Å | the cell's energy in eV above its own minimum, of O_C–H_i(+3) | of O_C–H_i(+2). Brackets mark a point that the curve leaves out, as one charge's electrons are changing their state there or before it, and a dash one that wasn't obtained.", "points": ["-0.48 | -1.96 | 2.687 | 3.020", "-0.39 | -1.59 | 1.467 | 1.875", "-0.28 | -1.15 | 0.639 | 1.119", "-0.20 | -0.80 | 0.270 | 0.794", "0.00 | 0.00 | 0.000 | 0.574", "0.12 | 0.51 | 0.063 | 0.616", "0.25 | 1.02 | 0.199 | 0.672", "0.38 | 1.53 | 0.340 | 0.669", "0.50 | 2.03 | 0.447 | 0.580", "0.62 | 2.54 | 0.513 | 0.420", "0.75 | 3.05 | 0.566 | 0.228", "0.88 | 3.56 | 0.657 | 0.066", "1.00 | 4.07 | 0.839 | 0.000", "1.19 | 4.83 | 1.362 | 0.184", "1.34 | 5.43 | 2.011 | 0.609", "1.50 | 6.12 | 2.995 | 1.392", "1.69 | 6.87 | 4.343 | 2.583"]}, "host_crystal": {"primitive_cell_Å": ["3.0779 0.0000 0.0000", "-1.5390 2.6655 0.0000", "0.0000 0.0000 10.0772"], "supercell_matrix": [[0, 4, 0], [2, -1, -1], [-5, -2, 0]], "nearest_image_Å": 12.3, "means_over_directions_in_r²SCAN": {"optical_permittivity": 6.64, "static_permittivity": 10.0, "mean_longitudinal_optical_phonon_meV": 121}, "masses_of_one_band_and_valley_in_HSE06": {"electron": {"density_of_states": 0.35, "harmonic_mean": 0.34}, "hole": {"density_of_states": 1.6, "harmonic_mean": 0.68}}}, "notes_on_the_results": {"notes_with_values_in_HSE06_unless_they_name_another_method": ["O_C–H_i(+2) is never the lowest charge (a negative U), by at least 1.08 eV: +3 and +1 are equal at 0.39 eV from the valence band's edge.", "In the search for starts this pair at +3 and +2 lay above its separated parts at every Fermi level, so there it isn't bound, and would last only while they can't move.", "In HSE06, DD-r²SCAN, HISS and r²SCAN the level stops moving along the line before it reaches the conduction band. An excited state, which an extended curve may follow, or other motions could still take it there, so this doesn't show that electrons are captured slowly.", "In HSE06, DD-r²SCAN, HISS and r²SCAN the carrier moves to other atoms on the way to the conduction band, and the curves follow it. Its first orbital might still reach the band.", "In HSE06 and HISS a curve has a hump between the minima, so the straight line is a poor path, and its barriers, phonon energies and cross-sections may be far off.", "In DD-r²SCAN and r²SCAN an atom moves by over 0.6 Å, so one straight vibration describes the change only roughly."]}, "run_times": ["HSE06 relaxation and search for lower electronic states in our DFT code, 3 runs (161 atoms): 28 to 35 s each on one H100.", "HSE06 in our DFT code: both charges' relaxations, the points of both curves, and the searches for lower electronic states (161 atoms): 248 s on one H100.", "HSE06 relaxation of the perfect supercell, and band edges in the primitive cell, in our DFT code (160 atoms): 17 s on one H200.", "HSE06 electron–phonon couplings with the band edges in our DFT code (161 atoms): 134 s on one H100.", "DD-r²SCAN in our DFT code: both charges' relaxations, the points of both curves, and the searches for lower electronic states (161 atoms): 340 s on one H100.", "DD-r²SCAN relaxation of the perfect supercell, and band edges in the primitive cell, in our DFT code (160 atoms): 22 s on one H200.", "HISS in our DFT code: both charges' relaxations, the points of both curves, and the searches for lower electronic states (161 atoms): 425 s on one H100.", "HISS relaxation of the perfect supercell, and band edges in the primitive cell, in our DFT code (160 atoms): 24 s on one H200.", "r²SCAN in our DFT code: both charges' relaxations, the points of both curves, and the searches for lower electronic states (161 atoms): 1,745 s on 32 vCPUs (AMD EPYC 9755).", "r²SCAN relaxation of the perfect supercell, and band edges in the primitive cell, in our DFT code (160 atoms): 27 s on 32 vCPUs (AMD EPYC)."]}